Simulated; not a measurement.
{"fragment": "OH", "formula": "HO", "covered_by": "PF3*, 3 in the cell, or 2.9 a nm²", "face": "Ir(111)", "about": "Part of a network of reactions for the thermal atomic layer deposition of Ir on itself. The slab was cut from the crystal at rev-vdW-DF2's lattice (a = 3.859 Å), and is 11.1 Å thick, with its lowest 67% of atoms held. In rev-vdW-DF2's tests of this slab with Cl, CO and an adatom, a finer k-mesh than the energies' moved an energy of adsorption by up to 0.02 eV (1.0%), a wider cell (where the site was the same) by 0.05 eV (2.3%), and more held layers by 0.06 eV (2.9%), where the percentages are of those energies' mean size.", "method": "Plane-wave PAW DFT in our DFT code. rev-vdW-DF2 made the structures and vibrations, from starts that learned potentials proposed, and r²SCAN+rVV10, optB88-vdW and RPBE are single points on those structures. optB88-vdW is close kin to rev-vdW-DF2, so their agreement shows little. RPBE has no dispersion, so it binds large fragments too weakly, to the slab and to each other. A star marks what is adsorbed. Energies are electronic, with no zero-point energy unless they say so. PET-MAD ran with D3 dispersion. The slab is Ir96, with its lowest 64 atoms held, in a cell of 1.03 nm² by 27.5 Å, with a dipole correction. Its k-mesh is 2×2 shifted for structures and 3×3 shifted for energies, which are extrapolated from a Gaussian smearing of 0.2 eV. Each energy had a search for lower electronic states. rev-vdW-DF2's also tested for a magnet, and the other methods have spin only where it found one. In a bond or a structure the slab's atoms are marked (s) and the layer's (l), and z is from the slab's highest atom under the layer alone. Atoms count as bonded within 1.22 times the sum of their covalent radii plus 0.1 Å, and hollows of different stacking aren't told apart. Wavenumbers are with the slab held still, so by the reduced mass the stretch of a bond to one of its atoms is too low, by up to about half where that atom is much the lighter. The layer is held still too, so the stretch of a heavy atom's bond to one of its light atoms can be several times too low. The layer's copies are spectators, and whatever the equation names is added to them. Every structure has that same count, which stay whole on the slab but are arranged anew, and its energy is taken against the layer alone, as its own search arranged it, which needn't be the lowest way. What is added can squeeze the spectators into the rest of a small cell, which can cost more than on a wide face at this coverage. Only a metal atom that is added, bare or in a complex, may bond to spectators, and not if one of its ligands is their like. Any other bond to one counts as another species, and so as another step. Whether such a layer would form, or last at a process's temperature, isn't tested here.", "the_layer_alone_in_rev-vdW-DF2": {"copies_by_their_bonds": {"P to 1 Ir": 3}}, "known_errors": ["Against 9 binding energies of H, O and small molecules on Ru, Rh and Ir, derived from measurements, the mean absolute error was 0.33 eV (29% of the mean size) in rev-vdW-DF2, 0.49 (43%) in r²SCAN+rVV10, 0.33 (29%) in optB88-vdW and 0.29 (25%) in RPBE. In rev-vdW-DF2, all of them were too strong. RPBE's error is mostly that of NH₃ and two alkanes, which it binds too weakly or not at all. In rev-vdW-DF2, 7 differences between them of over 0.2 eV (0.61 on average) were 25% off, and 100% had the right sign. So rev-vdW-DF2 missed our pass mark (0.2 eV and 25%, with differences under 50% off and 85% right in sign). Trends between faces are barely tested. No measured case had a halogen, a precursor or a large ligand, or was on Mo or a compound.", "That check is of clean faces. Among spectators only two values were checked, water's binding among O on Ru and CO's barrier to burning among O on Rh (with 0.44 of a layer, against the measured 0.5), and the mean absolute error was 0.18 eV (20% of the mean size) in rev-vdW-DF2, 0.33 (37%) in r²SCAN+rVV10, 0.18 (21%) in optB88-vdW and 0.27 (30%) in RPBE. These are too few for a pass.", "A lower arrangement may exist. A fragment that is no step's reactant has seldom had such a start.", "Of 161 random states and tops on covered faces, a search twice as long from another seed found one lower by over 0.1 eV for 29 (18%), by 1.12 eV at most, and only a higher one for 25. It found one for 1 of the 2 that had none.", "In 14 random cases with no spin in the narrower cells, VASP's r²SCAN+rVV10 gave the saddles' heights over their two ends within 0.008 eV of this program's on average (1.0% of their mean size), and 0.04 eV at worst."], "search": "The learned potential PET-MAD relaxed 72 starts, and then 32 changes to the lowest. Some were set aside, as a spectator broke up (1 start). Another learned potential relaxed the lowest again. DFT relaxed 5 of the proposed structures.", "reaction": "H2O(g) → OH* + 0.5 H2(g)", "its_energy_eV": {"covered": {"rev-vdW-DF2": 0.21, "r²SCAN+rVV10": 0.07, "optB88-vdW": 0.17, "RPBE": 0.79, "range": "0.72 eV, 232% of their mean size (0.14 eV without RPBE)", "signs": "agree"}, "clean": {"rev-vdW-DF2": 0.2, "r²SCAN+rVV10": 0.1, "optB88-vdW": 0.18, "RPBE": 0.67}}, "rise_from_the_clean_face_eV": {"rev-vdW-DF2": 0.01, "r²SCAN+rVV10": -0.03, "optB88-vdW": -0.01, "RPBE": 0.11, "range": "0.14 eV, of values near zero (0.04 eV without RPBE)", "signs": "too near zero to tell"}, "in_rev-vdW-DF2": {"bonded": "O to 2 Ir", "bonded_on_the_clean_face": "O to 2 Ir", "bonds_to_the_slab_Å": {"O1–Ir(s)": [2.15, 2.16]}, "own_bonds_Å": {"O1–H2": 0.98}, "bader_charge_e": -0.39, "bader_charges_e": {"O1": -0.96, "H2": 0.57}, "work_function_eV": {"the_layer_alone": 5.55, "with_it": 5.46}, "wavenumbers_cm-1": "195 230 413 728 768 3550", "to_the_nearest_spectators_Å": ["H2–F(l) 2.23", "H2–F(l) 2.27", "O1–P(l) 3.63"], "structure_Å": "O1 0.00 0.00 1.50; H2 -0.74 0.42 1.99; Ir(s) -0.71 -1.12 -0.20; Ir(s) 0.66 1.19 -0.18; F(l) -2.50 -0.49 3.01; F(l) -1.27 2.41 2.96; P(l) 0.63 -3.52 2.15"}, "run_times": ["a search for a fragment's layers with the learned potential PET-MAD (128 atoms): 2,328 s on 16 vCPUs (AMD EPYC).", "anneals by molecular dynamics, and relaxations with a learned potential, and not DFT (108 atoms): 124 s on one shared H100.", "relaxations with a learned potential, and not DFT, 2 runs (108 to 110 atoms): 2 to 3 s each on one shared H100.", "rev-vdW-DF2 relaxation of a slab in our DFT code, 9 runs (108 to 110 atoms): 72 to 406 s each on 16 vCPUs (AMD EPYC, Intel Xeon).", "rev-vdW-DF2 single point on a slab in our DFT code, with a search for lower electronic states, 3 runs (108 to 110 atoms): 36 to 698 s each on 16 vCPUs (AMD EPYC).", "a search for a fragment's poses with the learned potential PET-MAD (98 atoms): 75 s on 16 vCPUs (AMD EPYC).", "a search for a fragment's poses among spectators with the learned potential PET-MAD (110 atoms): 536 s on 16 vCPUs (Intel Xeon).", "r²SCAN+rVV10 single point on a slab in our DFT code, with a search for lower electronic states, 2 runs (108 to 110 atoms): 253 to 282 s each on 16 vCPUs (AMD EPYC).", "optB88-vdW single point on a slab in our DFT code, with a search for lower electronic states, 2 runs (108 to 110 atoms): 64 to 130 s each on 16 vCPUs (AMD EPYC, Intel Xeon).", "RPBE single point on a slab in our DFT code, with a search for lower electronic states, 2 runs (108 to 110 atoms): 66 to 71 s each on 16 vCPUs (AMD EPYC).", "rev-vdW-DF2 force constants of an adsorbate by finite differences in our DFT code (110 atoms): 397 s on 16 vCPUs (Intel Xeon)."]}